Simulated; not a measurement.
{"formula": "Y2Pt5Cu2Zn", "space_group": "P4/mbm", "property": "Bader charges", "method": {"name": "r²SCAN, with Bader's analysis of the density", "program": "our DFT code", "known_error": "In our tests on over 100 crystals, our DFT code's and VASP's mean charges of an element differed by 0.01 e in the median, and by about 0.3 e at most, in perchlorates, where our DFT code's match a calculation with all the electrons."}, "notes": ["A Bader charge is not an oxidation state: in a salt it's usually smaller, and in an alloy it also counts how the atoms share the space.", "Our own script averages the atoms' charges, and gives any maximum of the density on a bond between two like atoms of a non-metal or metalloid to those atoms.", "Electrons between the atoms, as in an electride, count as an atom's unless the density has a maximum there.", "The values leave out spin–orbit coupling."], "structure": {"cell": {"a": 9.291, "c": 3.828}, "sites": [["Y", "4g", 0.1755, 0.6755, 0], ["Pt", "2c", 0, 0.5, 0.5], ["Pt", "8j", 0.0678, 0.2031, 0.5], ["Cu", "4g", 0.3768, 0.8768, 0], ["Zn", "2a", 0, 0, 0]], "relaxed_in": "r²SCAN", "starting_structure": "a calculated one from the Alexandria database"}, "values": {"mean_charges_e": {"Y": 1.84, "Pt": -0.85, "Cu": 0.04, "Zn": 0.51}, "mean_basin_volumes_Å3": {"Y": 13.6, "Pt": 20.7, "Cu": 11.1, "Zn": 12.5}}, "ground_state": {"method": "r²SCAN", "program": "our DFT code", "energy_above_hull_meV_per_atom": 36, "magnetic_order": "none"}, "run_times": {"this_property": ["Our DFT code, r²SCAN single point with Bader charges (20 atoms, 256 k-points): 38 s on 16 vCPUs (Intel Xeon)."]}}